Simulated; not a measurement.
{"material": "amorphous Cu₃₉Zr₃₃Si₂₈", "family": "amorphous metals", "design": {"base": "Cu", "second": "Zr", "second_percent": 33, "third": "Si", "third_percent": 28, "fourth": null, "fourth_percent": 0}, "nominal_atomic_percent": {"Cu": 39.0, "Si": 28.0, "Zr": 33.0}, "method": "One cell of this glass, which learned potentials quenched from the melt and DFT then relaxed. One cell's values scatter about the glass's. So fast a quench leaves more disorder than a real glass has, and the composition may really crystallise or unmix. VASP then calculated the cells in r²SCAN at one k-point, without spin. A cell counts as relaxed if no force is over 0.15 eV/Å. For the moduli, our DFT code relaxed the atoms of this cell further, to a tolerance of 0.01 eV/Å, in r²SCAN at one k-point, at VASP's volume and with spin treated as in VASP. No atom moved by more than 0.03 Å. Our DFT code then relaxed the atoms again under each of six strains, at ±1%. A cell gives no moduli if an atom then moves by over 0.15 Å. One k-point is coarse for a metal, so a finer mesh could move the moduli either way. The moduli are Voigt's averages, an upper bound. Neighbours are counted within the mean of their solid-angle shells, and their means are over the atoms. The mean bond length averages each kind of bond's median. The formation energy is from the elements' crystals and molecules, whose runs had their own cutoff and k-meshes, with no correction.", "check_against_measurements": {"summary": "Against measurements on amorphous metals, this method's mean error, and its root-mean-square error in a change, were: density 3% high and 9% (31 cases); Young's modulus 9% low and 17% (58 cases, and 2 with no value). Over amorphous materials of all sorts, they were 1% high and 2% for 50 bond lengths, and 1% high and 13% for 53 coordination numbers. No formation energy or thermal conductivity was compared. Magnetisations were compared almost only for alloys rich in Fe, Co and Ni. The spins start parallel, so a dilute alloy can keep a moment here and really be no ferromagnet, as Co₄₅Y₅₅ did, with 0.12 T. Moduli for which DFT relaxed the atoms under strain, as here, weren't compared with measurements. In those that were, a learned potential proposed how the atoms shift, which relaxes them less fully, and so gives stiffer values. So this record's method is probably further below measured moduli, on average, than that comparison shows.", "properties": {"density": {"bar": "missed, with an error in a change of 9%, against a bar of 5.5% and 80% for predicting no change", "least_change_taken_as_resolved": "10%"}, "Young's modulus": {"bar": "unchecked", "least_change_taken_as_resolved": "22%"}}}, "atoms_in_the_cell": {"Cu": 40, "Si": 29, "Zr": 34}, "density_g_per_cm3": 6.532, "youngs_modulus_gpa": 131.036, "mean_coordination": 11.456, "mean_bond_length_angstrom": 2.808, "formation_energy_ev_per_atom": -0.398, "bulk_modulus_gpa": 133.429, "shear_modulus_gpa": 49.029, "failures": [], "structure_from_the_learned_potential": {"cubic_cell_side_angstrom": 11.8, "positions_angstrom": {"Cu": [[11.371, 5.493, 3.937], [7.237, 1.04, 5.181], [1.253, 8.121, 9.232], [0.566, 0.978, 6.85], [5.378, 2.472, 8.824], [5.531, 9.596, 0.471], [5.56, 11.024, 5.864], [9.412, 11.07, 11.279], [8.355, 11.398, 6.679], [6.11, 6.123, 2.416], [4.917, 4.438, 10.485], [0.592, 3.146, 4.141], [9.744, 7.977, 4.22], [5.883, 6.337, 4.928], [7.259, 7.929, 3.722], [0.109, 9.069, 3.643], [9.364, 4.771, 5.501], [1.534, 4.77, 2.59], [3.441, 6.614, 9.558], [9.263, 7.382, 0.907], [2.727, 11.718, 2.659], [2.175, 6.639, 7.313], [6.409, 10.115, 7.959], [7.881, 3.169, 4.182], [6.019, 6.493, 9.708], [8.842, 9.073, 7.702], [1.36, 7.317, 4.945], [8.023, 11.407, 9.17], [2.173, 0.563, 5.108], [5.261, 8.702, 10.051], [4.004, 0.144, 7.503], [8.206, 9.488, 5.304], [4.435, 7.661, 3.427], [11.372, 2.455, 8.489], [1.883, 10.885, 7.106], [0.565, 4.749, 6.196], [1.418, 9.971, 1.851], [10.27, 3.149, 2.833], [5.86, 8.641, 5.785], [5.46, 4.197, 4.013]], "Si": [[4.416, 2.188, 11.042], [9.854, 6.473, 10.598], [7.118, 8.075, 1.438], [0.79, 2.747, 1.773], [5.9, 1.908, 3.495], [0.507, 3.043, 10.671], [6.338, 0.662, 7.632], [9.135, 11.472, 4.296], [3.889, 5.254, 2.368], [2.543, 11.276, 9.358], [6.574, 7.907, 7.994], [10.25, 0.467, 7.592], [7.312, 11.044, 0.476], [11.662, 10.965, 0.494], [4.358, 0.304, 4.292], [9.651, 1.137, 9.742], [1.141, 8.766, 6.97], [8.725, 3.531, 1.009], [10.983, 7.27, 2.412], [3.802, 9.458, 2.031], [7.037, 4.525, 5.861], [8.121, 7.013, 5.698], [3.83, 7.447, 5.751], [1.83, 6.737, 11.284], [6.959, 4.2, 9.41], [10.429, 4.322, 7.472], [10.594, 8.115, 8.97], [2.642, 4.354, 7.558], [1.881, 2.696, 5.988]], "Zr": [[9.507, 9.858, 2.075], [5.004, 0.487, 1.307], [4.694, 2.499, 6.109], [2.934, 5.111, 4.918], [8.196, 1.134, 2.296], [2.704, 9.418, 11.283], [2.025, 0.869, 0.066], [0.418, 5.412, 9.232], [8.201, 2.621, 7.598], [11.653, 10.847, 9.452], [8.637, 5.54, 3.028], [5.133, 11.44, 10.077], [9.632, 3.822, 10.128], [8.53, 6.083, 8.251], [7.993, 8.742, 10.485], [6.358, 10.377, 3.258], [4.612, 6.961, 0.279], [7.531, 5.655, 11.69], [7.3, 1.871, 10.982], [10.217, 2.048, 5.385], [10.595, 1.63, 0.388], [2.819, 9.745, 4.676], [1.951, 7.311, 2.141], [3.19, 2.542, 3.145], [5.839, 3.605, 1.361], [3.789, 9.005, 7.957], [2.651, 4.202, 0.116], [11.491, 8.378, 11.636], [11.776, 0.381, 3.144], [11.213, 5.076, 0.731], [10.899, 7.016, 6.425], [5.08, 5.475, 7.458], [2.469, 2.141, 8.919], [11.029, 10.318, 5.852]]}}, "structure_relaxed_by_dft": {"cubic_cell_side_angstrom": 11.797, "positions_angstrom": {"Cu": [[11.388, 5.546, 3.984], [7.128, 0.967, 5.171], [1.237, 8.067, 9.212], [0.477, 1.118, 6.134], [5.401, 2.39, 8.839], [5.522, 9.562, 0.493], [5.29, 11.014, 5.918], [9.4, 11.113, 11.293], [8.437, 11.404, 6.719], [6.051, 6.148, 2.428], [4.91, 4.425, 10.51], [0.528, 3.109, 4.26], [9.816, 7.821, 4.27], [5.872, 6.41, 4.93], [7.312, 7.894, 3.723], [0.074, 9.059, 3.601], [9.402, 4.78, 5.439], [1.479, 4.75, 2.621], [3.437, 6.569, 9.549], [9.263, 7.407, 0.848], [2.72, 11.693, 2.693], [2.169, 6.659, 7.293], [6.418, 10.125, 7.962], [7.801, 3.215, 4.098], [5.997, 6.471, 9.737], [8.814, 9.028, 7.713], [1.335, 7.377, 4.949], [7.989, 11.443, 9.204], [2.708, 0.618, 5.408], [5.211, 8.673, 10.041], [3.99, 0.233, 7.656], [8.289, 9.405, 5.315], [4.347, 7.667, 3.471], [11.437, 2.473, 8.293], [1.746, 11.07, 7.184], [0.582, 4.73, 6.292], [1.393, 9.981, 1.85], [10.261, 3.181, 2.828], [5.878, 8.705, 5.824], [5.436, 4.28, 4.006]], "Si": [[4.43, 2.184, 11.082], [9.833, 6.458, 10.607], [7.116, 8.005, 1.426], [0.759, 2.72, 1.872], [5.916, 2.014, 3.436], [0.465, 2.961, 10.565], [6.349, 0.615, 7.607], [9.012, 11.405, 4.308], [3.835, 5.239, 2.343], [2.531, 11.315, 9.44], [6.535, 7.915, 8.039], [10.442, 0.482, 7.506], [7.299, 11.051, 0.473], [11.621, 10.963, 0.509], [4.539, 0.271, 4.096], [9.717, 1.125, 9.682], [1.179, 8.845, 6.986], [8.725, 3.506, 1.007], [10.953, 7.244, 2.359], [3.758, 9.455, 2.045], [7.087, 4.58, 5.805], [8.115, 7.014, 5.753], [3.864, 7.468, 5.798], [1.834, 6.704, 11.273], [6.936, 4.181, 9.4], [10.374, 4.344, 7.457], [10.547, 8.091, 9.023], [2.705, 4.398, 7.578], [2.083, 2.792, 5.918]], "Zr": [[9.481, 9.808, 2.117], [5.019, 0.484, 1.327], [4.827, 2.499, 6.063], [2.912, 5.186, 4.9], [8.2, 1.11, 2.282], [2.709, 9.395, 11.297], [2.005, 0.876, 0.127], [0.409, 5.377, 9.231], [8.172, 2.607, 7.627], [11.644, 10.761, 9.442], [8.631, 5.542, 2.972], [5.154, 11.436, 10.134], [9.635, 3.795, 10.118], [8.497, 6.083, 8.301], [7.979, 8.742, 10.497], [6.412, 10.296, 3.232], [4.592, 6.93, 0.263], [7.522, 5.623, 11.699], [7.345, 1.867, 10.991], [9.934, 2.007, 5.28], [10.606, 1.646, 0.416], [2.781, 9.779, 4.725], [1.904, 7.29, 2.121], [3.214, 2.533, 3.167], [5.847, 3.628, 1.343], [3.776, 9.084, 7.932], [2.592, 4.134, 0.136], [11.509, 8.37, 11.625], [11.78, 0.378, 3.233], [11.216, 5.035, 0.708], [10.934, 7.024, 6.524], [5.165, 5.463, 7.449], [2.528, 2.177, 8.942], [11.024, 10.272, 5.793]]}}, "run_times": ["tight r²SCAN relaxation in our DFT code, 6 runs (97 to 103 atoms): 29 to 88 s each on 16 vCPUs (AMD EPYC, Intel Xeon).", "r²SCAN relaxations in our DFT code at a strain of each sign, 21 runs (97 to 103 atoms): 57 to 144 s each on 16 vCPUs (AMD EPYC, Intel Xeon)."]}